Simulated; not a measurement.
{"formula": "Co3Al2Si3O12", "space_group": "Ia-3d", "property": "the elastic constants, and the bulk, shear and Young's moduli", "method": {"name": "small strains, starting from the crystal as relaxed in BLYP", "program": "our DFT code", "run_in": "BLYP", "as_run": ["Our DFT code strained the relaxed crystal, in BLYP."], "in_general": "The cell is strained slightly along each independent direction, its atoms are relaxed, and the elastic constants are read from the stresses, in the ground state's own method and magnetic order. The moduli are Hill's means for a dense polycrystal at 0 K. They say how a perfect crystal gives at first, and nothing of when it yields or breaks. Our DFT code, VASP or ABINIT gives the forces and stresses, and our own scripts fit the constants to them. Outside our DFT code they also relax the atoms, and they correct VASP's stress for its cutoff."}, "notes": ["Our DFT code strained the relaxed crystal, in BLYP."], "caution": "Some of these results are doubtful; see the notes after them.", "values": {"bulk_modulus_in_GPa": null, "shear_modulus_in_GPa": null, "Young's_modulus_in_GPa": null}, "structure": {"cell": {"a": 11.665}, "sites": [["Co", "24c", 0.125, 0, 0.25], ["Al", "16a", 0, 0, 0], ["Si", "24d", 0.375, 0, 0.25], ["O", "96h", 0.0338, 0.0495, 0.653]], "relaxed_in": "BLYP", "starting_structure": "a measured one from the Crystallography Open Database"}, "notes_on_the_results": {"notes": ["Stiffness: a strain of about 1% moves atoms by up to 0.16 Å, too far for the stresses to be taken as linear in it, so there are no reliable elastic constants. The crystal is very soft along that motion, or unstable. Atoms of the site Co move furthest, one of them roughly along [011], under the strain ε₂ = +1%, ε₅ = −1.5%.", "A linear fit to the stresses all the same gives, in GPa, C₁₁ = 222, C₁₂ = 77.6, C₄₄ = 67.5 (atoms relaxed under strains of about 1%). Hill's mean of those gives a bulk modulus of 126 GPa and a shear modulus of 69.4 GPa. These numbers may be far off, and don't count as results."]}, "run_times": {"this_calculation": ["Our DFT code, BLYP relaxation in a fixed cell for the elastic constants, 3 runs (80 atoms, 3×3×3 k-mesh, spin-polarised): from 43 s (3 steps) to 8.6 min (7 steps) on 16 vCPUs, summing to 11 min."]}}